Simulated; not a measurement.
{"formula": "LaMnSe3", "space_group": "P2_1/c", "property": "band gap and magnetic moments under pressure", "method": {"name": "r²SCAN+rVV10, from cells of slightly less and more volume with the shape and atoms relaxed, at 0 K", "program": "dft", "known_error": "In our tests of r²SCAN on nine mostly stiff crystals without moments, the gap's dE/d ln V was on average 1.0 eV from the measured one and its dE/dP 7 meV per GPa, though a soft crystal's error per GPa can be many times that, and those tests say nothing of a magnet's slopes."}, "notes": ["The remaining notes are on the crystal's structure and ground state.", "r²SCAN+rVV10 can choose the wrong magnetic order, or give one to a crystal that really has none."], "caution": "The crystal's structure or ground state is in some doubt; see the notes after the results.", "values": {"gap_slope_with_pressure_meV_per_GPa": -33.1, "gap_slope_with_log_volume_eV": 1.45, "least_direct_gap_slope_with_log_volume_eV": 1.47, "log_moment_slope_with_log_volume": 0.27, "hydrostatic_bulk_modulus_GPa": 43.8}, "structure": {"cell": {"a": 9.034, "b": 7.544, "c": 8.783, "beta": 117.65}, "sites": [["La", "4e", 0.1309, 0.217, 0.0613], ["Mn", "4e", 0.3093, 0.6193, 0.9212], ["Se", "4e", 0.0156, 0.5119, 0.7898], ["Se", "4e", 0.25, 0.6733, 0.6102], ["Se", "4e", 0.394, 0.2044, 0.447]], "relaxed_in": "r²SCAN+rVV10", "starting_structure": "a calculated one from the Alexandria database"}, "ground_state": {"method": "r²SCAN+rVV10", "program": "dft", "energy_above_hull_meV_per_atom": 105, "band_gap_eV": 0.2, "magnetic_order": "antiferromagnetic"}, "notes_on_the_results": {"notes": ["With 1% less and more volume (steps of 0.01 in ln V), and the shape and atoms relaxed, in the same magnetic order, the pressure changes by +0.44 and −0.44 GPa, which is a bulk modulus of 43.8 GPa. Each 1% of volume changes a by 0.12%, b by 0.70% and c by 0.09%, and the angles too.", "The r²SCAN+rVV10 gap changes by −16 meV when squeezed and by +13 meV when stretched, so dE/d ln V is 1.45 eV and dE/dP is −33.1 meV per GPa.", "The least direct gap changes by −16 meV when squeezed and by +13 meV when stretched, so its dE/d ln V is 1.47 eV and its dE/dP is −33.5 meV per GPa.", "The integral of the spin density's size, which is 0.91 μB per atom, changes by −0.27% when squeezed and by +0.28% when stretched, so d ln m/d ln V is 0.27.", "The remaining notes are on the crystal's structure and ground state.", "Another structure of this formula, one built by analogy with a form of LaCrSe₃, in space group Pnma, lies 73 meV per atom below the crystal.", "Calculated moments can open a gap as narrow as this crystal's in one that is really a metal, as r²SCAN's do in TaSe₂, though a real gap may also be wider."]}, "run_times": {"this_property": ["r²SCAN+rVV10 relaxation in a fixed cell, 9 runs (40 atoms, 50 k-points, spin-polarised): from 64 s (1 step) to 4.2 min (3 steps) on 16 vCPUs (Intel Xeon), summing to 21 min.", "r²SCAN+rVV10 single point with band energies, 3 runs (40 atoms, 50 k-points, bands at 76 k-points, spin-polarised): 3.4 to 7.5 min each on 16 vCPUs (Intel Xeon), summing to 18 min.", "Together these used 10 vCPU-hours."]}}